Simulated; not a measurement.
{"formula": "La2IrSi3", "space_group": "P6/mmm", "property": "relaxed structure and formation energy", "method": {"name": "r²SCAN", "program": "dft", "known_error": "On alloys and other crystals with few anions or none in our tests, it missed measured formation enthalpies by 0.05 eV per atom and volumes by 1.5% on average. Its competing phases and elements may have used any of our builds. Put on one zero, their energies agreed within 0.13 meV per atom in nine of ten, but about one magnetic run in fifty ended in another state."}, "notes": ["A learned potential took the relaxation's first steps, and DFT finished it. No distortion of lower symmetry was looked for, except any that an order of spins or orbitals brings, so the crystal may be unstable against one.", "The values with spin–orbit coupling rest on a further run, with no atom moved. All the others leave it out.", "The hull is built from a list of measured and predicted phases of these elements, in the same method. Most of those were relaxed by a learned potential and then loosely by DFT, which in a few left the potential's cell as it was.", "In our tests the cohesive energies of 22 transition metals missed by 0.4 eV per atom on average, and a compound carries its elements' errors in proportion.", "The states at the Fermi level are averaged over about 0.1 eV.", "A label such as La1 counts that element's sites, in the structure's order.", "The formation energy is relative to double hcp La, fcc Ir and diamond Si.", "Our list of phases has no other structure of this formula, so none was compared."], "structure": {"cell": {"a": 8.278, "c": 4.397}, "sites": [["La", "1a", 0, 0, 0], ["La", "3f", 0.5, 0, 0], ["Ir", "2d", "1/3", "2/3", 0.5], ["Si", "6m", 0.1672, 0.3344, 0.5]], "relaxed_in": "r²SCAN", "before_relaxation": {"source": "a calculated one, made by putting other elements into a structure from the Materials Project or the Crystallography Open Database and relaxing it with the learned potential PET-OMat", "space_group": "P6/mmm", "cell": {"a": 8.313, "c": 4.343}, "sites": [["La", "1a", 0, 0, 0], ["La", "3f", 0.5, 0, 0], ["Ir", "2d", "1/3", "2/3", 0.5], ["Si", "6m", 0.1667, 0.3334, 0.5]]}}, "values": {"formation_energy_eV_per_atom": -0.992, "energy_above_hull_meV_per_atom": 0, "cohesive_energy_eV_per_atom": 5.82, "band_gap_eV": 0.0, "states_at_fermi_level_per_eV_per_atom": 0.33, "unenhanced_sommerfeld_coefficient_mJ_per_K2_per_mol_of_atoms": 0.77, "density_g_per_cm3": 7.06, "volume_Å3_per_atom": 21.74, "magnetic_order": "none", "formation_energy_with_spin_orbit_eV_per_atom": -0.989, "band_gap_with_spin_orbit_eV": 0.0, "states_at_fermi_level_with_spin_orbit_per_eV_per_atom": 0.33, "dimensions_of_bonding": 3, "is_polar": false, "nearest_neighbours_Å": {"Ir–Si": 2.38, "La–Si": 3.24}, "neighbours": {"La1": "12 Si at 3.25 Å", "La2": "8 Si at 3.24 Å and 4 Ir at 3.25 Å", "Ir": "3 Si at 2.38 Å and 6 La at 3.25 Å", "Si": "1 Ir at 2.38 Å, 2 Si at 2.40 Å and 6 La (4 at 3.24 and 2 at 3.25 Å)"}, "lowest_mixture_of_other_formulas": [{"formula": "LaIrSi2", "space_group": "Cmcm", "share_of_atoms": 0.667, "formation_energy_eV_per_atom": -1.012, "structure_is_by_analogy": true}, {"formula": "LaSi", "space_group": "Cmcm", "share_of_atoms": 0.333, "formation_energy_eV_per_atom": -0.809, "structure_is_from": "the Materials Project"}], "energy_above_that_mixture_meV_per_atom": -48}, "notes_on_the_results": {"notes": ["The relaxed crystal is itself among the listed phases, one built by analogy with a form of La₂RhSi₃.", "No lower state came from starting with parallel spins."]}, "run_times": {"relaxation_and_ground_state": ["The learned potential PET-MAD, first guess at the structure, which DFT may not use (12 atoms): 15 s on 4 vCPUs (AMD EPYC).", "r²SCAN single point, 5 runs (12 atoms): from 10 s (200 k-points, light settings) to 22 s (200 k-points, spin-polarised, light settings) on 4 vCPUs (AMD EPYC), summing to 84 s.", "r²SCAN relaxation (12 atoms, 225 k-points, 5 steps): 9 s on 16 vCPUs (AMD EPYC).", "r²SCAN single point with band energies (12 atoms, 225 k-points, bands at 98 k-points): 13 s on 16 vCPUs (AMD EPYC).", "r²SCAN single point with density of states (12 atoms, 112 k-points, 896-point k-mesh for the density of states): 9 s on 16 vCPUs (AMD EPYC).", "r²SCAN+SOC single point with density of states (12 atoms, 112 k-points, 896-point k-mesh for the density of states): 17 s on 16 vCPUs (AMD EPYC).", "Together these used 19 vCPU-minutes."]}}